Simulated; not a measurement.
{"formula": "NaAu(SO4)2", "space_group": "P2_1/c", "property": "Seebeck coefficient against doping and temperature", "of": {"carriers": "electrons"}, "method": {"name": "Boltzmann equation at a constant relaxation time, on HSE06's bands with spin–orbit coupling, as our own script fitted them to its levels and r²SCAN's", "program": "The DFT code and BoltzTraP2 26.3.1", "known_error": "In our only tests with gaps over 1 eV in r²SCAN, on three oxides and TiCoSb, whose gaps reach 2.2 eV, it fell short of all 14 measured coefficients, typically by a third. Our checks add no k-points between the lines that a note describes, so a value can occasionally be off by several times what they show, above all where many bands cross near an edge, as in a supercell."}, "notes": ["Each mass is that of one parabolic band with as many electrons and the same conductivity or Seebeck coefficient.", "While one sign of carrier conducts, the coefficient depends on how the relaxation time changes with energy, and not on its length. The second set of values has scattering in proportion to the density of states, which in doped crystals missed measurements by more, nearly always falling short, and sometimes had the wrong sign.", "Doping only moves the Fermi level in the static crystal's bands, which is crude at 10²¹ per cm³. Phonon drag and polarons are left out, and whether the crystal can be so doped or so heated isn't calculated.", "The remaining notes are on the crystal's structure and ground state.", "In our tests on compounds of Rh, Ir, Pd, Pt or Au with oxygen or a halogen, the gap in r²SCAN was typically 30 to 50% narrower than HSE06's, which may itself be too wide."], "caution": "Some of these results are doubtful; see the notes after them.", "values": {"net_doping_per_cm3": [1e+18, 1e+19, 1e+20, 1e+21], "seebeck_coefficient_microvolt_per_K": {"300 K": [-838, -639, -440, -238], "600 K": [-833, -635, -436, -232], "900 K": [-828, -629, -430, -225]}, "seebeck_coefficient_with_scattering_by_density_of_states_microvolt_per_K": {"300 K": [-875, -677, -478, -274], "600 K": [-850, -651, -452, -247], "900 K": [-837, -638, -439, -234]}, "seebeck_coefficient_by_axis_microvolt_per_K": {"best conducting": {"300 K": [-843, -645, -446, -243], "600 K": [-836, -638, -438, -234], "900 K": [-829, -631, -432, -227]}, "second": {"300 K": [-789, -590, -391, -185], "600 K": [-800, -601, -402, -197], "900 K": [-805, -606, -407, -202]}, "third": {"300 K": [-774, -576, -376, -170], "600 K": [-786, -588, -389, -183], "900 K": [-792, -594, -395, -189]}}, "conductivity_over_relaxation_time_1e18_per_ohm_m_s": {"300 K": [0.0011, 0.011, 0.11, 1.0], "600 K": [0.00081, 0.0081, 0.081, 0.78], "900 K": [0.00063, 0.0063, 0.062, 0.6]}, "conductivity_over_relaxation_time_by_axis_1e18_per_ohm_m_s": {"best conducting": {"300 K": [0.0029, 0.029, 0.29, 2.9], "600 K": [0.0023, 0.023, 0.23, 2.2], "900 K": [0.0018, 0.018, 0.18, 1.7]}, "second": {"300 K": [0.00016, 0.0016, 0.016, 0.15], "600 K": [8.8e-05, 0.00088, 0.0087, 0.08], "900 K": [6e-05, 0.0006, 0.0059, 0.054]}, "third": {"300 K": [0.00013, 0.0013, 0.013, 0.12], "600 K": [6.4e-05, 0.00064, 0.0063, 0.056], "900 K": [4.1e-05, 0.00041, 0.004, 0.036]}}, "fermi_level_above_the_conduction_band_bottom_eV": {"300 K": [-0.21, -0.15, -0.09, -0.03], "600 K": [-0.45, -0.33, -0.21, -0.08], "900 K": [-0.69, -0.51, -0.33, -0.14]}, "conductivity_mass_in_electron_masses": {"300 K": [26, 26, 26, 27], "600 K": [35, 35, 35, 36], "900 K": [45, 45, 45, 47]}, "seebeck_mass_in_electron_masses": {"300 K": [14, 14, 14, 13], "600 K": [7.0, 6.9, 6.9, 6.3], "900 K": [4.4, 4.4, 4.4, 4.0]}, "highest_power_factor_over_relaxation_time_1e10_W_per_m_K2_s": {"300 K": 5.9, "600 K": 4.2, "900 K": 3.0}, "doping_at_that_power_factor_per_cm3": {"300 K": 1e+21, "600 K": 1e+21, "900 K": 1e+21}, "seebeck_coefficient_at_that_power_factor_microvolt_per_K": {"300 K": -238, "600 K": -232, "900 K": -225}, "gap_of_these_bands_eV": 3.57}, "structure": {"cell": {"a": 4.715, "b": 8.373, "c": 9.165, "beta": 114.73}, "sites": [["Na", "2a", 0, 0, 0], ["Au", "2c", 0, 0, 0.5], ["S", "4e", 0.3968, 0.2093, 0.3868], ["O", "4e", 0.2337, 0.1097, 0.2497], ["O", "4e", 0.2467, 0.7047, 0.0602], ["O", "4e", 0.3185, 0.1233, 0.8709], ["O", "4e", 0.365, 0.1404, 0.5352]], "relaxed_in": "r²SCAN", "starting_structure": "a measured one from the Crystallography Open Database"}, "ground_state": {"method": "r²SCAN", "program": "dft", "energy_above_hull_meV_per_atom": 0, "magnetic_order": "none"}, "notes_on_the_results": {"notes": ["The electrons are so heavy that they may hop rather than move in bands, which the calculation assumes.", "The bands are r²SCAN's, corrected by a fit to HSE06's own levels at 37 k-points. Near the edges the fit misses a point that is left out of it by about 4 meV, on average.", "The bands have a gap of 3.57 eV, against a gap of 2.29 eV in r²SCAN with spin–orbit coupling.", "Within 0.3 eV of their bottom, the conduction bands have minima at the zone-boundary point k = (0.5, 0, 0) (one valley) and at the zone-boundary point k = (0.5, 0.5, 0) (one valley, 0.01 eV higher). Here k is in the reciprocal axes of the conventional cell. Valleys with a barrier of under 15 meV between them count as one. Where two bands cross, the interpolation can make the crossing look like a valley.", "The sums count the calculated bands' states within 1.2 eV of the band edges, with BoltzTraP2's limit on the Fermi function's argument (fd._FD_XMAX) set to 60. For the second set, our script finds the mean squared velocity at each energy in bins of 0.005 meV, on up to eight randomly shifted k-meshes.", "BoltzTraP2 interpolated the bands from 270 k-points that symmetry leaves distinct, and misses further points near the edges by about 2 meV. The crystal's lattice planes lie up to 8.4 Å apart, so each k-point near a band edge was put on a line of 16 across the zone, at right angles to those planes. As a check, the sums were repeated with lines of half as many, and with a Fourier series that is smoother from one line to the next, each time with other random shifts. That changes the given tables of Seebeck coefficients and conductivities by 4% or less, with a coefficient's size taken as at least 86 μV/K and at most 500.", "The values without an axis are for grains of all orientations side by side. In so low a symmetry the axes are the conductivity's principal ones, which are found anew at each doping and temperature. It can conduct under 5% as well along the second and along the third as it does at best, so the coefficient there is of little use.", "The highest power factor is sought among the dopings of 10¹⁷ to 10²¹ per cm³ that give the coefficient the carriers' own sign, and leave the Fermi level within 0.5 eV of the gap. At 300, 600 and 900 K it is still rising at one of those limits."]}, "run_times": {"this_property": ["r²SCAN+SOC single point with band energies, 4 runs (24 atoms, 45 k-points): from 20 s (bands at 7 k-points) to 42 s (bands at 50 k-points) on 16 vCPUs (AMD EPYC), summing to 2.1 min.", "Gaussian-process model of a hybrid's correction to the bands, 3 runs: 1 to 2 s each on 4 vCPUs (Intel Xeon), summing to 4 s.", "HSE06+SOC single point with band energies, 3 runs (24 atoms, 12 k-points, light settings): from 57 s (bands at 9 k-points) to 1.7 min (bands at 12 k-points) on 32 vCPUs (AMD EPYC), summing to 3.8 min.", "r²SCAN+SOC single point with band energies, 3 runs (24 atoms, 45 k-points): from 89 s to 2.6 min (both of those: bands at 70 k-points) on 16 vCPUs (Intel Xeon), summing to 6.0 min.", "BoltzTraP2, band interpolation and Boltzmann transport, 3 runs (24 atoms, 14 bands): from 10 s to 16 s (both of those: 270 irreducible k-points) on 4 vCPUs (AMD EPYC), summing to 37 s.", "BoltzTraP2, band interpolation and search for valleys (24 atoms, 14 bands, 65 irreducible k-points): 3 s on 4 vCPUs (AMD EPYC).", "Together these used 4.2 vCPU-hours."]}}